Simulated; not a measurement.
{"formula": "Sc6Rh5Au", "space_group": "Cmmm", "property": "orbital make-up of the electronic states", "method": {"name": "r²SCAN, with Löwdin's projections of the states", "program": "our DFT code", "known_error": "In our tests on 61 crystals, our DFT code and VASP agreed within 0.05 eV on a centre and 1 point on a share nine times in ten, but another choice of orbitals often changes a share by 10 to 60% of itself, and typically moves a centre by 0.1 eV, or by 0.3 for an early metal's d and 0.7 for a metal's p."}, "notes": ["Our DFT code projects the states on free atoms' orbitals, made orthogonal by Löwdin's method, and our own script averages over energy, so counts and shares are approximate.", "A shell's centre is the mean energy of the middle 80% of its filled states, over all its element's atoms, and its marks are the means around their 10% and 90% points. Its count includes its share of the bonds, so a formally empty shell has one too.", "Energies are from the Fermi level, and states are counted down to −12 eV, or −17 for Sc 3d. A shell may have gaps between its marks, so its centre is a mean and needn't be a level. Weight in a distant band can pull a mark far out, and the centre too.", "Densities of states are of both spins, and are converged to about 5%, except beside narrow peaks and in dips. Those at the Fermi level are averaged over about 0.1 eV, so beside a steep edge they take in its tail.", "The rest of the states lies in shells that aren't named, such as most elements' outer s, or in no orbital, as between the atoms. Most metals' empty p shells aren't projected on, so their neighbours' counts and shares take in part of that weight.", "The d shell of Sc is wide enough to take in part of the neighbours' states, so its weight in the filled states and at the Fermi level can be too high.", "These states are calculated without spin–orbit coupling, which would split Au 5d."], "values": {"filled_shells": {"Sc 3d": {"electrons_per_atom": 1.8, "centre_eV": -2.68, "lower_mark_eV": -4.7, "upper_mark_eV": -0.6}, "Rh 4d": {"electrons_per_atom": 8.4, "centre_eV": -2.91, "lower_mark_eV": -4.0, "upper_mark_eV": -1.8}, "Au 5d": {"electrons_per_atom": 9.5, "centre_eV": -5.79, "lower_mark_eV": -5.9, "upper_mark_eV": -4.5}}, "states_at_the_fermi_level_per_eV_per_atom": 0.51, "mean_states_per_eV_per_atom_in_ranges_from_the_fermi_level": {"−1.5 to 0 eV": 0.38, "−0.3 to 0 eV": 0.4, "0 to 0.3 eV": 0.59, "0 to 1.5 eV": 0.91}, "shares_at_the_fermi_level_percent": {"Sc 3d": 37, "Rh 4d": 35, "Au 5d": 2, "the rest": 25}, "states_at_the_fermi_level_per_eV_per_atom_of_its_element": {"Sc 3d": 0.38, "Rh 4d": 0.43, "Au 5d": 0.13}}, "structure": {"cell": {"a": 4.598, "b": 13.789, "c": 6.443}, "sites": [["Sc", "4k", 0, 0, 0.2432], ["Sc", "8n", 0, 0.3303, 0.248], ["Rh", "2b", 0.5, 0, 0], ["Rh", "4i", 0, 0.1661, 0], ["Rh", "4j", 0, 0.1671, 0.5], ["Au", "2c", 0.5, 0, 0.5]], "relaxed_in": "r²SCAN", "starting_structure": "a calculated one from the Alexandria database"}, "ground_state": {"method": "r²SCAN", "program": "our DFT code", "energy_above_hull_meV_per_atom": 35, "magnetic_order": "none"}, "notes_on_the_results": {"notes": ["Within 1.5 eV of the Fermi level the density of states, per eV and atom and averaged over about 0.1 eV, is highest (1.59) at the upper end of that range. Within 1.5 eV of the Fermi level it is lowest (0.29) at −0.50 eV."]}, "run_times": {"this_property": ["Our DFT code, r²SCAN single point with density of states (12 atoms, 384 k-points, 2,250-point k-mesh for the density of states): 49 s on 16 vCPUs (AMD EPYC)."]}}